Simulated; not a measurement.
{"material": "amorphous Ge₃₀Sb₁₉Sn₁₂Te₃₉", "nominal_atomic_percent": {"Ge": 30.0, "Sb": 19.0, "Sn": 12.0, "Te": 39.0}, "how_its_cells_were_made": "A learned potential (a NEP) cooled 6 melts of about 100 atoms (starting temperature 1200 K) at 0.7 K/ps, under 0.3 GPa, and another, PET-MAD, annealed them. VASP, in r²SCAN+rVV10 without spin, then relaxed each glass's atoms and volume at 0 K. The melts were cooled under a load, which was chosen to bring six trial glasses near their measured densities. So fast a quench leaves more disorder than a real glass has, and the composition may really crystallise or unmix.", "cells": 6, "density": {"method": "The volume that VASP's r²SCAN+rVV10 gave after the learned potential's quench.", "known_error": "It was about 4% under the measured density in 32 chalcogenide glasses and films.", "g_per_cm3": 5.8}, "thermal_conductivity": {"method": "Calculated by the harmonic theory of Allen and Feldman, in r²SCAN+rVV10 without spin, by our plane-wave PAW DFT code. That relaxed each cell's atoms again at its volume, to 0.003 eV/Å, and found its force constants by perturbation theory, at 300 eV and Γ. They were interpolated to 4×4×4 wavevectors. The long-ranged forces of the Born charges are left out in every cell, where the filled and empty levels at that k-point, which may be a defect's, lie within 0.5 eV, and the levels there are smeared by 0.05 eV. A mode's diffusivity sums its couplings to the others by the heat flux, and we gave that sum's delta function a Gaussian's standard deviation of 0.3 to 0.33 meV, which is four spacings of the lower half of the modes. The modes have Bose–Einstein statistics, and the structure is frozen at every temperature. Anharmonicity, the long free paths of sound waves, any electrons' heat and a film's interfaces are left out.", "known_error": "It usually reads low, and it failed its check on changes. For about 35 chalcogenide glasses and films at room temperature, it gave a median of about 0.75 of the measured value, and 0.6 to 1.15 for eight in ten. Most bulk selenides read about 0.7, as did Ge₂Sb₂Te₅, the best-measured film, while one laboratory's films and two Te-rich glasses mostly read high. It followed the changes among bulk Ge–Ga–Se glasses, but among like tellurides it did worse than assuming none. Other temperatures are unchecked, and many such glasses soften or crystallise below 600 K.", "numerical_tests": "In tests on about ten chalcogenide cells, another k-point moved the value at 300 K by up to 4%, and the recommended 500 eV by about 1% at most. Leaving out the Born charges' forces lowered it by 2 to 6%. VASP's force constants, with our own sum, gave 7% more in one cell. Twice the atoms moved GeSe₂'s by −1 ± 3%.", "at_300_k_w_per_m_k": 0.163, "its_standard_error_over_the_cells": 0.005, "by_cell_at_300_k_w_per_m_k": {"1": 0.161, "2": 0.161, "3": 0.175, "4": 0.139, "5": 0.172, "6": 0.171}, "thermal_diffusivity_at_300_k_mm2_per_s": 0.127, "by_temperature_w_per_m_k": {"100 K": 0.153, "150 K": 0.159, "200 K": 0.161, "250 K": 0.163, "300 K": 0.163, "400 K": 0.164, "500 K": 0.164, "600 K": 0.164}}, "minimum_thermal_conductivity": {"method": "Cahill and Pohl's formula, for comparison, with the speeds of sound from Voigt's averages of VASP's r²SCAN+rVV10 elastic constants. For those a learned potential proposed how the ions follow a strain.", "known_error": "It reads high. For about 35 chalcogenides, the value at 300 K was a median 1.3 times the measured one, and 1.1 to 2.1 for eight in ten. Such cells' Young's moduli average about 14% under the measured ones, so the speeds are probably a little low.", "longitudinal_and_transverse_speeds_km_per_s": [2.62, 1.46], "at_300_k_w_per_m_k": 0.31, "at_high_temperature_w_per_m_k": 0.31}, "thermodynamics": {"method": "Our harmonic sums over the same r²SCAN+rVV10 modes of our DFT code, at constant volume.", "known_error": "They weren't checked against measurements. They leave out anharmonicity, expansion, the glass transition and the configurational entropy.", "heat_capacity_j_per_g_k": {"100 K": 0.183, "150 K": 0.205, "200 K": 0.215, "250 K": 0.22, "300 K": 0.222, "400 K": 0.225, "500 K": 0.227, "600 K": 0.227}, "vibrational_entropy_at_300_k_j_per_k_and_mole_of_atoms": 46.5, "zero_point_energy_mev_per_atom": 20.2}, "vibrations": {"method": "Our sums over the same harmonic r²SCAN+rVV10 modes and Allen–Feldman diffusivities of our DFT code, with the cells pooled. A participation ratio is 1 where all atoms share a mode's energy equally.", "known_error": "They weren't checked against measurements. In four cells of various glasses, VASP's wavenumbers agreed within about 5 cm⁻¹ (root mean square). So small a cell describes the lowest band poorly, and overstates a localised mode's participation ratio.", "columns": ["per cent of the modes", "their mean diffusivity in mm²/s", "per cent of the conductivity at 300 K", "their mean participation ratio at Γ"], "by_wavenumber_per_cm": {"0 to 20": [2.2, 0.555, 10.0, 0.36], "20 to 40": [10.2, 0.302, 25.1, 0.45], "40 to 60": [15.0, 0.214, 26.1, 0.49], "60 to 80": [14.9, 0.16, 19.3, 0.48], "80 to 100": [9.8, 0.097, 7.7, 0.34], "100 to 120": [8.3, 0.064, 4.3, 0.25], "120 to 140": [8.7, 0.054, 3.7, 0.25], "140 to 160": [8.9, 0.034, 2.3, 0.18], "160 to 180": [5.9, 0.016, 0.7, 0.1], "180 to 200": [5.2, 0.009, 0.4, 0.07], "200 to 220": [4.9, 0.009, 0.3, 0.07], "220 to 240": [2.7, 0.005, 0.1, 0.06], "240 to 260": [1.8, 0.004, 0.1, 0.05], "260 to 280": [1.2, 0.002, 0.0, 0.04], "280 to 300": [0.1, 0.0, 0.0, 0.03]}}, "run_times": ["r²SCAN+rVV10 relaxation, perturbation theory and Allen–Feldman sums in our DFT code, 6 runs (97 to 103 atoms): 801 to 4,876 s each on 16 vCPUs (AMD EPYC, Intel Xeon)."]}